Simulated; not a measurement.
{"material": "amorphous Ge₅₀Si₁₄Se₂₁Te₁₅", "nominal_atomic_percent": {"Ge": 50.0, "Se": 21.0, "Si": 14.0, "Te": 15.0}, "how_its_cells_were_made": "A learned potential (a NEP) cooled 6 melts of about 100 atoms (starting temperature 1200 K) at 0.7 K/ps, under 0.3 GPa, and another, PET-MAD, annealed them. VASP, in r²SCAN+rVV10 without spin, then relaxed each glass's atoms and volume at 0 K. The melts were cooled under a load, which was chosen to bring six trial glasses near their measured densities. So fast a quench leaves more disorder than a real glass has, and the composition may really crystallise or unmix.", "cell": "Number 5 of 6. One cell's values scatter about the glass's.", "atoms_in_the_cell": {"Ge": 50, "Se": 21, "Si": 14, "Te": 15}, "structure": {"method": "A learned potential's quench, last relaxed in r²SCAN+rVV10 by our DFT code.", "cubic_cell_side_angstrom": 13.911, "positions_angstrom": {"Ge": [[2.74, 5.22, 10.55], [3.7, 8.3, 4.12], [8.06, 3.16, 8.73], [12.01, 11.35, 9.12], [6.83, 13.2, 2.99], [0.39, 13.41, 7.7], [5.1, 13.9, 9.19], [3.77, 7.8, 0.64], [5.9, 11.6, 10.15], [1.58, 11.93, 0.5], [8.17, 5.81, 1.98], [6.04, 10.73, 13.84], [5.05, 0.21, 12.98], [3.25, 11.51, 2.33], [11.43, 13.21, 0.98], [0.15, 7.39, 12.72], [8.03, 8.12, 1.24], [6.4, 1.42, 7.55], [3.7, 7.52, 10.96], [0.22, 1.53, 6.35], [4.29, 1.43, 11.06], [4.45, 9.57, 9.5], [2.82, 13.13, 8.34], [10.18, 5.43, 11.74], [7.56, 0.55, 13.14], [10.21, 8.99, 0.69], [10.34, 7.89, 12.35], [3.77, 1.15, 0.92], [4.27, 3.7, 11.91], [7.5, 10.13, 7.03], [4.68, 11.86, 12.26], [3.56, 3.71, 0.48], [6.94, 8.67, 13.05], [9.71, 11.49, 0.36], [4.81, 9.75, 1.75], [5.3, 6.96, 12.74], [8.03, 5.1, 10.45], [10.02, 13.87, 7.76], [9.63, 11.37, 8.28], [7.3, 3.1, 4.9], [7.51, 12.45, 0.78], [12.36, 5.06, 10.54], [8.32, 10.84, 10.3], [10.53, 9.86, 6.33], [7.55, 11.73, 4.87], [2.4, 5.1, 8.09], [6.45, 4.83, 12.32], [0.61, 8.85, 2.37], [2.41, 11.02, 12.25], [2.3, 8.61, 12.71]], "Se": [[12.93, 10.58, 11.25], [9.45, 4.38, 7.08], [1.92, 3.85, 4.46], [9.67, 12.05, 11.89], [6.86, 2.32, 1.05], [8.66, 8.34, 5.99], [10.05, 3.68, 13.37], [12.92, 6.39, 0.7], [4.73, 9.45, 7.12], [0.29, 0.77, 2.7], [7.97, 0.14, 6.26], [12.72, 8.26, 3.91], [12.35, 3.03, 9.29], [7.59, 7.26, 9.48], [10.33, 5.82, 3.06], [3.66, 12.49, 6.09], [12.72, 13.65, 9.46], [11.83, 1.79, 5.81], [1.65, 7.35, 7.59], [12.94, 5.21, 6.34], [4.87, 2.24, 5.74]], "Si": [[11.58, 3.58, 7.21], [0.49, 1.34, 12.94], [1.57, 0.34, 0.8], [8.39, 8.61, 11.16], [3.65, 0.47, 4.82], [4.46, 13.63, 2.77], [1.6, 1.55, 4.41], [0.9, 3.87, 6.55], [7.93, 1.47, 3.02], [12.4, 8.4, 11.32], [7.96, 4.2, 0.21], [0.6, 5.23, 11.73], [11.52, 7.55, 2.12], [3.61, 7.52, 6.43]], "Te": [[10.4, 1.32, 2.54], [2.4, 6.58, 2.52], [0.8, 3.73, 13.84], [6.83, 9.23, 3.3], [6.33, 5.34, 3.72], [12.02, 0.64, 12.67], [8.93, 1.08, 10.01], [1.68, 1.12, 10.72], [13.4, 11.06, 6.83], [13.17, 11.11, 1.25], [10.13, 11.73, 4.41], [2.08, 10.79, 9.51], [1.83, 10.35, 4.26], [12.39, 7.25, 9.07], [4.84, 5.45, 7.19]]}}, "density": {"method": "The volume that VASP's r²SCAN+rVV10 gave after the learned potential's quench.", "known_error": "It was about 4% under the measured density in 32 chalcogenide glasses and films.", "g_per_cm3": 4.69}, "thermal_conductivity": {"method": "Calculated by the harmonic theory of Allen and Feldman, in r²SCAN+rVV10 without spin, by our plane-wave PAW DFT code. That relaxed the cell's atoms again at its volume, to 0.003 eV/Å, and found its force constants by perturbation theory, at 300 eV and Γ. They were interpolated to 4×4×4 wavevectors. The long-ranged forces of the Born charges are left out in this cell, where the filled and empty levels at that k-point, which may be a defect's, lie within 0.5 eV, and the levels there are smeared by 0.05 eV. A mode's diffusivity sums its couplings to the others by the heat flux, and we gave that sum's delta function a Gaussian's standard deviation of 0.49 meV, which is four spacings of the lower half of the modes. The modes have Bose–Einstein statistics, and the structure is frozen at every temperature. Anharmonicity, the long free paths of sound waves, any electrons' heat and a film's interfaces are left out.", "known_error": "It usually reads low, and it failed its check on changes. For about 35 chalcogenide glasses and films at room temperature, it gave a median of about 0.75 of the measured value, and 0.6 to 1.15 for eight in ten. Most bulk selenides read about 0.7, as did Ge₂Sb₂Te₅, the best-measured film, while one laboratory's films and two Te-rich glasses mostly read high. It followed the changes among bulk Ge–Ga–Se glasses, but among like tellurides it did worse than assuming none. Other temperatures are unchecked, and many such glasses soften or crystallise below 600 K.", "at_300_k_w_per_m_k": 0.207, "along_x_y_and_z_at_300_k_w_per_m_k": [0.225, 0.217, 0.179], "by_temperature_w_per_m_k": {"100 K": 0.18, "150 K": 0.195, "200 K": 0.202, "250 K": 0.205, "300 K": 0.207, "400 K": 0.209, "500 K": 0.21, "600 K": 0.21}}, "run_times": ["r²SCAN+rVV10 relaxation, perturbation theory and Allen–Feldman sums in our DFT code (100 atoms): 810 s on 16 vCPUs (AMD EPYC)."]}